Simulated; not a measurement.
{"formula": "PbAs2O6", "space_group": "P-31m", "property": "point defect", "of": {"defect": "O vacancy"}, "method": {"name": "DD-RSH-CAM supercell at one k-point, with the atoms held where r²SCAN left them after a search in PBEsol, and corrected for its size", "program": "VASP 6.6.1, with our DFT code for the band gap and the permittivities, and pydefect 0.10.1 for the correction", "known_error": "Seven anion vacancies' levels were 0.2 eV from measured ones on average."}, "notes": ["Charges from +2 to −2 were calculated, in a supercell of 72 atoms whose images lie 9.8 Å apart. There, at one mean-value k-point, away from Γ, VASP relaxed 13 defect structures with PBEsol, and then, with r²SCAN, the best at each charge that the defect held. A relaxation stops, often at its first step in the second functional, once it is predicted to gain under 4 meV more in the first or 8 meV in the second, and that gain is counted. One that runs out of steps may have up to 50 meV left. The size correction (after Kumagai and Oba) uses a static permittivity of 15 to 26 by axis.", "In our tests on nine oxides of Zn, Cd or main-group metals, DD-RSH-CAM's gap was always wider than the measured one, by 0.7 eV on average. So this gap may be too wide, and levels may lie nearer one edge or both than is given.", "The remaining notes are on the crystal's structure and ground state.", "The gap in r²SCAN is typically 20 to 30% too narrow, by our tests.", "With spin–orbit coupling a gap in r²SCAN is usually too narrow, so it needn't be nearer the real one than the gap without."], "caution": "Some of these results are doubtful; see the notes after them.", "values": {"host_band_gap_eV": 4.96, "stable_charges": [2, -2], "further_charges_may_be_stable": true, "transition_levels": [{"charges": "+2/-2", "above_valence_band_eV": 3.21, "below_conduction_band_eV": 1.75}]}, "structure": {"cell": {"a": 4.889, "c": 5.528}, "sites": [["Pb", "1a", 0, 0, 0], ["As", "2d", "1/3", "2/3", 0.5], ["O", "6k", 0.3841, 0, 0.3127]], "relaxed_in": "r²SCAN", "starting_structure": "a calculated one from the Materials Project"}, "ground_state": {"method": "r²SCAN", "program": "our DFT code", "energy_above_hull_meV_per_atom": 0, "magnetic_order": "none"}, "notes_on_the_results": {"notes": ["VASP then ran DD-RSH-CAM on five of the defect's structures and on the perfect cell, with the atoms held. Those are the states that were stable in r²SCAN or might become so, and the hybrid hasn't tested any other charge. The valence-band top is the perfect cell's highest level, moved by r²SCAN's step from its k-point to the true top, and the gap of 5.0 eV is DD-RSH-CAM's by our DFT code. These values leave out spin–orbit coupling, which narrows the ground state's gap by 0.17 eV. DD-RSH-CAM's share of exact exchange falls from 100% at short range to 24% at long range, which is the inverse of the crystal's electronic permittivity, and is half way between at 0.3 Å.", "As the Fermi level rises through the gap, the defect's charge goes from +2 to −2. (+2/−2) lies 3.21 eV above the valence-band top and 1.75 eV below the conduction-band bottom. It takes more than one electron at once (negative U), and there the charge +1 lies 0.12 eV higher, 0 lies 0.08 eV higher and −1 lies 0.07 eV higher.", "Counting from the valence-band top, the study from r²SCAN's energies, in HSE06's gap of 3.9 eV, has (+2/0) at 2.02 eV; (0/−2) at 2.48 eV. That puts (+2/0) 1.84 eV and (0/−2) 1.38 eV below HSE06's conduction-band bottom.", "At a charge of +2, its 2 nearest As (at first 1.84 Å away) move about 0.25 Å outwards. At a charge of −2, its 2 nearest As (at first 1.84 Å away) move by under 0.05 Å on average.", "At a charge of −2, DD-RSH-CAM leaves a force of 1.1 eV/Å, net of any in the perfect cell, on an atom, so that state might gain up to some tenths of an eV by relaxing."]}, "run_times": {"this_property": ["Our DFT code, r²SCAN DFPT permittivity and Born charges with their ground state (9 atoms, 81 k-points, further k-points of its own for the field's response): 19 s on 4 vCPUs (AMD EPYC).", "Our DFT code, RPA@r²SCAN dielectric matrix at one q-point with its ground state (9 atoms, 2×2×2 k-mesh, 1,027 empty bands, 150 eV screening cutoff): 12 s on 16 vCPUs (Intel Xeon).", "Our DFT code, DD-RSH-CAM single point (9 atoms, 4×4×4 k-mesh): 21 s on 16 vCPUs (Intel Xeon).", "Our DFT code, DD-RSH-CAM's screened stand-in single point with band energies (9 atoms, 4×4×4 k-mesh, bands at 1 k-point): 21 s on 16 vCPUs (Intel Xeon).", "Our DFT code, r²SCAN single point (9 atoms, 81 k-points): 6 s on 4 vCPUs (Intel Xeon).", "Our DFT code, HSE06 single point with band energies (9 atoms, 4×4×4 k-mesh, bands at 1 k-point): 9 s on 16 vCPUs (Intel Xeon).", "Our DFT code, r²SCAN single point with band energies (9 atoms, 6×6×6 k-mesh, bands at 4 k-points): 6 s on 4 vCPUs (Intel Xeon).", "Our DFT code, r²SCAN DFPT Γ-point phonons, permittivity and Born charges with their ground state (9 atoms, 81 k-points, further k-points of its own for the field's response): 8 s on 16 vCPUs (AMD EPYC).", "pydefect, finite-size charge corrections, 18 runs: 1 to 3 s each on 4 vCPUs, summing to 37 s.", "Its runs, timed or not, include those on the perfect crystal, and the semilocal search for the defect's structures."]}}